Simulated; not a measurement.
{"capacitor": "A film of tetragonal (P4mm) BaTiO₃ (001), 16 cation planes thick, ending in TiO₂ below and BaO above, at the polar bulk's lattice, between Pt(001) electrodes", "model": "It's a periodic stack at 0 K, which starts as one domain with abrupt, coherent interfaces, though the search may move their outermost anions. One slab of the electrode joins the film's top to the next image's bottom, which shorts the capacitor. The cell's area is 15.7 Å², each plane has 1 of the film's cations, and the electrodes are strained onto it. All but three planes at each face of the film move sideways as one, so in its middle the octahedra can't tilt, nor the film polarise in its plane. Each electrode is centred on the fourfold axis of a simple perovskite's cell, and the stack is held to whatever symmetry it has.", "method": "Plane-wave PAW DFT in VASP 6.6.1 at 520 eV, with 9 irreducible k-points, Gaussian smearing of 0.15 eV and no spin. For each face the learned potential PET-MAD proposed structures, from the registries that keep a simple perovskite's fourfold axis, at one orientation of the electrode. Where it found several low ones, they were ranked by three DFT steps each, in a film of 9 cation planes whose middle was held as in the bulk. The whole stack's atoms and its third cell vector were then relaxed in r²SCAN+rVV10, with PET-MAD proposing the steps. Every other method is a single point on that structure. A barrier is the distance from the Fermi level to the film's band edge, extrapolated to its outermost cations along the straight line of the electrostatic potential at its middle's atoms, whose slope is the field. In a polar (001) fluorite that line is fitted with a tail from each face, which falls to 31% a plane, so its field is the one that the middle would have without the faces' distortions. r²SCAN+rVV10's edges are those of a crystal that repeats the film's middle, on a Γ-centred mesh and without spin–orbit coupling. Each other method's edges are those, moved by its difference from r²SCAN+rVV10 in the bulk. r²SCAN+rVV10, PBEsol, LDA and RPBE, whose gaps are too small, are each self-consistent in the whole stack, as is TASK, whose gap is wider. The values with HSE06's edges keep r²SCAN+rVV10's potential and Fermi level in the stack. The polarisation is the Berry phase of the crystal that repeats the middle, and the displacement field adds the electrons' response to the film's field, by PBEsol's optical permittivity. A layer's offset is null where it lacks a fifth or more of the bulk's anions. A contact is a pair within 1.2 times the sum of its covalent radii, and isn't a bond where anions lie between two metals.", "known_errors": "These ideal interfaces miss our marks against measured ones, which are rough, oxidised and full of defects. Our 52 barriers with HSE06's edges are a mean of 0.6 eV (28%) off, counting three that we couldn't calculate as wholly wrong, and their changes between electrodes 0.47 eV (94%), with 71% of signs right. In GaN the Fermi level always came out too near the valence band, by up to 1.2 eV. In our own tests, HSE06 in the whole stack differed from its edges alone by a mean of 0.15 eV, and by up to 0.7 (25%). An electrode twice as thick moved two stacks' barriers by up to 0.07 eV (3%), and Quantum ESPRESSO matched VASP's PBEsol barriers to a mean of 0.01 eV (under 1%). The barriers' changes on switching also miss our mark. Eight are a mean of 0.7 eV (130%) from measured ones, which is worse than guessing no change. SrRuO₃'s screening length on BaTiO₃ is 2.1 and 3.4 times two measured ones. An electrode twice as thick moved two stacks' changes by 0.05 eV (14 and 10%). Faces of nearly the same energy can have very different barriers, and the search can miss a lower one. Between HfO₂, Hf₀.₅Zr₀.₅O₂ and ZrO₂ on one electrode, beyond the usual shift between those films, 30% of the barriers differed by over 0.25 eV (14% of their mean), and the worst by 2.5 eV, which can reverse the change on switching. So such a difference may come from the face that was found, and not from the film or electrode.", "numerical_checks": {"polarised_upwards": "The relaxation took 6 DFT points, and left a largest force of 0.022 eV/Å. A single point with spin ended with no moment over 0.05 µB. A finer k-mesh moves PBEsol's barriers by up to 0.017 eV (0.9% of its gap), and the voltage across the film from 0.533 to 0.528 V (by 1%).", "polarised_downwards": "The relaxation took 8 DFT points, and left a largest force of 0.014 eV/Å. A single point with spin ended with no moment over 0.05 µB. A finer k-mesh moves PBEsol's barriers by up to 0.017 eV (0.9% of its gap), and the voltage across the film from 0.576 to 0.572 V (by 1%)."}, "doubts": ["Some of these results are doubtful; see the notes after them."], "the_film's_bulk": {"lattice": "stress-free", "atoms_in_its_cell": 5, "that_cell's_r²SCAN+rVV10_edges_A": [3.965, 3.965, 4.061], "angles_deg": [90.0, 90.0, 90.0], "gaps_eV": {"r²SCAN+rVV10": 2.23, "PBEsol": 1.83, "LDA": 1.78, "RPBE": 1.91, "TASK": 2.62, "HSE06": 3.33}, "the_polar_phase's_r²SCAN+rVV10_polarisation_across_the_film_uC_per_cm2": 34.4, "its_PBEsol_optical_permittivity": 5.65}, "the_electrodes": {"crystal": "fcc Pt", "face": "Pt(001)", "r²SCAN+rVV10_bulk_a_b_c_A": [3.935, 3.935, 3.935], "principal_strains_to_fit_the_film_percent": [0.8, 0.8], "atomic_planes": 5, "atoms_in_its_first_plane": {"Pt": 2}}, "polarised_upwards": {"outcome": "It stays polar, with 114% of the bulk's polarisation across its middle.", "between_the_outermost_cation_planes_A": 30.59, "barriers_at_the_bottom_and_top_eV": {"HSE06's edges on r²SCAN+rVV10's line-up": {"for_electrons": [0.85, 1.46], "for_holes": [2.49, 1.89]}, "r²SCAN+rVV10": {"for_electrons": [0.46, 1.07], "for_holes": [1.77, 1.17]}, "PBEsol": {"for_electrons": [0.33, 0.86], "for_holes": [1.51, 0.97]}, "LDA": {"for_electrons": [0.3, 0.77], "for_holes": [1.49, 1.01]}, "RPBE": {"for_electrons": [0.37, 0.9], "for_holes": [1.55, 1.02]}, "TASK": {"for_electrons": [0.63, 1.28], "for_holes": [2.01, 1.35]}, "PBEsol_on_a_finer_k-mesh": {"for_electrons": [0.32, 0.85], "for_holes": [1.52, 0.99]}}, "upward_field_in_the_film_MV_per_cm": {"r²SCAN+rVV10": 2.0, "PBEsol": 1.7, "LDA": 1.5, "RPBE": 1.7, "TASK": 2.1}, "r²SCAN+rVV10_in_the_middle": {"upward_polarisation_of_its_structure_at_no_field_uC_per_cm2": 39.3, "upward_displacement_field_uC_per_cm2": 40.3, "strain_across_the_film_percent": 0.5}, "r²SCAN+rVV10_cation_planes_from_the_bottom": {"height_A": [0.0, 1.99, 4.09, 6.06, 8.17, 10.15, 12.26, 14.23, 16.34, 18.31, 20.42, 22.39, 24.51, 26.49, 28.61, 30.59], "cations'_offset_above_their_layer's_anions_A": [0.07, 0.16, 0.16, 0.16, 0.16, 0.16, 0.16, 0.16, 0.16, 0.16, 0.16, 0.16, 0.16, 0.16, 0.15, 0.19], "that_offset_in_the_bulk_A": [0.14, 0.13, 0.14, 0.13, 0.14, 0.13, 0.14, 0.13, 0.14, 0.13, 0.14, 0.13, 0.14, 0.13, 0.14, 0.13], "states_at_the_Fermi_level_per_eV_and_cation": [0.086, 0.0076, 0.0047, 0.00014, 0.00015, 2.6e-06, 7.1e-06, 8.9e-08, 3.2e-06, 4.5e-08, 3.7e-05, 1.1e-06, 0.0006, 0.00013, 0.0098, 0.015], "cations'_mean_Bader_charge_e": [2.19, 1.57, 2.28, 1.56, 2.28, 1.56, 2.28, 1.56, 2.28, 1.56, 2.28, 1.57, 2.28, 1.57, 2.27, 1.55]}, "r²SCAN+rVV10_interfaces": {"bottom": {"outermost_cations_to_the_electrode's_first_plane_A": 2.18, "that_plane's_buckling_A": 0.0, "outermost_non-metals'_heights_beyond_those_cations_A": {"O": [0.07, 0.07]}, "contacts_from_the_film_to_the_electrode": [{"pair": "O–Pt", "per_nm2": 12.7, "shortest_and_mean_A": [2.1, 2.11]}, {"pair": "Ti–Pt", "per_nm2": 25.4, "shortest_and_mean_A": [2.94, 2.94]}], "Bader_charge_of_the_electrode's_nearer_half_e_per_nm2": 0.49, "outermost_non-metals'_mean_Bader_charges_e": {"O": -1.14}, "search": "Of 4 structures relaxed on PET-MAD, no other was distinct and low enough to try in DFT."}, "top": {"outermost_cations_to_the_electrode's_first_plane_A": 3.14, "that_plane's_buckling_A": 0.06, "outermost_non-metals'_heights_beyond_those_cations_A": {"O": [-0.19]}, "contacts_from_the_film_to_the_electrode": [{"pair": "Ba–Pt", "per_nm2": 31.8, "shortest_and_mean_A": [3.18, 3.99]}], "Bader_charge_of_the_electrode's_nearer_half_e_per_nm2": -1.78, "outermost_non-metals'_mean_Bader_charges_e": {"O": -1.22}, "search": "PET-MAD relaxed 4 structures, and DFT tried 2. In J/m² over the chosen one, as the mean of both polarities, they had 0.00, 0.37 in r²SCAN+rVV10, roughly, and 0.00, 0.12 on PET-MAD."}}, "r²SCAN+rVV10_structure": {"formula": "Ti8O24Ba8Pt10", "cell_A": [[3.965, 0.0, 0.0], [0.0, 3.965, 0.0], [0.0, -1.983, 43.691]], "atoms_x_y_z_A": "Pt 1.98 1.98 -4.18; Pt 0.00 3.97 -4.18; Pt 1.98 3.97 -2.18; Pt 0.00 1.98 -2.18; O 1.98 3.97 -0.07; O 0.00 1.98 -0.07; Ti 1.98 1.98 0.00; O 1.98 1.98 1.83; Ba 0.00 3.97 1.99; O 1.98 0.00 3.93; O 0.00 1.98 3.93; Ti 1.98 1.98 4.09; O 1.98 1.98 5.91; Ba 0.00 0.00 6.06; O 1.98 3.97 8.01; O 0.00 1.98 8.01; Ti 1.98 1.98 8.17; O 1.98 1.98 9.99; Ba 0.00 3.97 10.15; O 1.98 3.97 12.09; O 0.00 1.98 12.09; Ti 1.98 1.98 12.26; O 1.98 1.98 14.07; Ba 0.00 3.97 14.23; O 1.98 3.97 16.17; O 0.00 1.98 16.17; Ti 1.98 1.98 16.34; O 1.98 1.98 18.15; Ba 0.00 3.97 18.31; O 1.98 3.97 20.25; O 0.00 1.98 20.25; Ti 1.98 1.98 20.42; O 1.98 1.98 22.24; Ba 0.00 3.97 22.39; O 1.98 3.97 24.34; O 0.00 1.98 24.34; Ti 1.98 1.98 24.51; O 1.98 1.98 26.32; Ba 0.00 3.97 26.49; O 1.98 3.97 28.46; O 3.97 1.98 28.46; Ti 1.98 1.98 28.61; O 1.98 1.98 30.40; Ba 0.00 3.97 30.59; Pt 1.98 1.98 33.70; Pt 0.00 3.97 33.77; Pt 1.98 3.97 35.64; Pt 0.00 1.98 35.65; Pt 1.98 1.98 37.57; Pt 3.97 3.97 37.58"}}, "polarised_downwards": {"outcome": "Its polarisation reversed.", "between_the_outermost_cation_planes_A": 30.54, "barriers_at_the_bottom_and_top_eV": {"HSE06's edges on r²SCAN+rVV10's line-up": {"for_electrons": [0.81, 1.46], "for_holes": [2.54, 1.89]}, "r²SCAN+rVV10": {"for_electrons": [0.42, 1.07], "for_holes": [1.82, 1.17]}, "PBEsol": {"for_electrons": [0.29, 0.87], "for_holes": [1.55, 0.97]}, "LDA": {"for_electrons": [0.26, 0.78], "for_holes": [1.53, 1.01]}, "RPBE": {"for_electrons": [0.33, 0.9], "for_holes": [1.6, 1.02]}, "TASK": {"for_electrons": [0.58, 1.29], "for_holes": [2.06, 1.35]}, "PBEsol_on_a_finer_k-mesh": {"for_electrons": [0.28, 0.85], "for_holes": [1.56, 0.99]}}, "upward_field_in_the_film_MV_per_cm": {"r²SCAN+rVV10": 2.1, "PBEsol": 1.9, "LDA": 1.7, "RPBE": 1.9, "TASK": 2.3}, "r²SCAN+rVV10_in_the_middle": {"upward_polarisation_of_its_structure_at_no_field_uC_per_cm2": 38.8, "upward_displacement_field_uC_per_cm2": 39.9, "strain_across_the_film_percent": 0.3}, "r²SCAN+rVV10_cation_planes_from_the_bottom": {"height_A": [0.0, 1.99, 4.09, 6.07, 8.17, 10.14, 12.24, 14.21, 16.31, 18.29, 20.39, 22.36, 24.47, 26.45, 28.57, 30.54], "cations'_offset_above_their_layer's_anions_A": [0.07, 0.16, 0.16, 0.15, 0.16, 0.15, 0.16, 0.15, 0.16, 0.15, 0.16, 0.15, 0.16, 0.16, 0.15, 0.19], "that_offset_in_the_bulk_A": [-0.14, -0.13, -0.14, -0.13, -0.14, -0.13, -0.14, -0.13, -0.14, -0.13, -0.14, -0.13, -0.14, -0.13, -0.14, -0.13], "states_at_the_Fermi_level_per_eV_and_cation": [0.087, 0.0077, 0.0049, 0.00014, 0.00016, 2.7e-06, 7.8e-06, 9.7e-08, 3.5e-06, 4.8e-08, 3.9e-05, 1.1e-06, 0.00063, 0.00013, 0.01, 0.016], "cations'_mean_Bader_charge_e": [2.19, 1.57, 2.28, 1.56, 2.28, 1.56, 2.28, 1.56, 2.28, 1.56, 2.28, 1.56, 2.28, 1.57, 2.27, 1.54]}, "r²SCAN+rVV10_interfaces": {"bottom": {"outermost_cations_to_the_electrode's_first_plane_A": 2.18, "that_plane's_buckling_A": 0.0, "outermost_non-metals'_heights_beyond_those_cations_A": {"O": [0.07, 0.07]}, "contacts_from_the_film_to_the_electrode": [{"pair": "O–Pt", "per_nm2": 12.7, "shortest_and_mean_A": [2.1, 2.11]}, {"pair": "Ti–Pt", "per_nm2": 25.4, "shortest_and_mean_A": [2.94, 2.95]}], "Bader_charge_of_the_electrode's_nearer_half_e_per_nm2": 0.49, "outermost_non-metals'_mean_Bader_charges_e": {"O": -1.14}, "search": "Of 4 structures relaxed on PET-MAD, no other was distinct and low enough to try in DFT."}, "top": {"outermost_cations_to_the_electrode's_first_plane_A": 3.14, "that_plane's_buckling_A": 0.07, "outermost_non-metals'_heights_beyond_those_cations_A": {"O": [-0.19]}, "contacts_from_the_film_to_the_electrode": [{"pair": "Ba–Pt", "per_nm2": 31.8, "shortest_and_mean_A": [3.17, 3.98]}], "Bader_charge_of_the_electrode's_nearer_half_e_per_nm2": -1.76, "outermost_non-metals'_mean_Bader_charges_e": {"O": -1.22}, "search": "PET-MAD relaxed 4 structures, and DFT tried 2. In J/m² over the chosen one, as the mean of both polarities, they had 0.00, 0.37 in r²SCAN+rVV10, roughly, and 0.00, 0.12 on PET-MAD."}}, "r²SCAN+rVV10_structure": {"formula": "Ba8O24Ti8Pt10", "cell_A": [[3.965, 0.0, 0.0], [0.0, 3.965, 0.0], [0.0, -1.983, 43.633]], "atoms_x_y_z_A": "Pt 1.98 0.00 -6.12; Pt 0.00 1.98 -6.11; Pt 1.98 1.98 -4.18; Pt 0.00 0.00 -4.18; Pt 1.98 0.00 -2.18; Pt 0.00 1.98 -2.18; O 1.98 0.00 -0.07; O 0.00 1.98 -0.07; Ti 1.98 1.98 0.00; O 1.98 1.98 1.84; Ba 0.00 0.00 1.99; O 1.98 0.00 3.93; O 0.00 1.98 3.93; Ti 1.98 1.98 4.09; O 1.98 1.98 5.91; Ba 0.00 0.00 6.07; O 1.98 0.00 8.01; O 0.00 1.98 8.01; Ti 1.98 1.98 8.17; O 1.98 1.98 9.99; Ba 0.00 0.00 10.14; O 1.98 0.00 12.08; O 0.00 1.98 12.08; Ti 1.98 1.98 12.24; O 1.98 1.98 14.06; Ba 0.00 0.00 14.21; O 1.98 0.00 16.15; O 0.00 1.98 16.15; Ti 1.98 1.98 16.31; O 1.98 1.98 18.13; Ba 0.00 0.00 18.29; O 1.98 0.00 20.23; O 0.00 1.98 20.23; Ti 1.98 1.98 20.39; O 1.98 1.98 22.21; Ba 0.00 0.00 22.36; O 1.98 0.00 24.31; O 0.00 1.98 24.31; Ti 1.98 1.98 24.47; O 1.98 1.98 26.29; Ba 0.00 0.00 26.45; O 1.98 0.00 28.42; O 0.00 1.98 28.42; Ti 1.98 1.98 28.57; O 1.98 1.98 30.36; Ba 0.00 0.00 30.54; Pt 1.98 1.98 33.65; Pt 0.00 0.00 33.71; Pt 1.98 0.00 35.58; Pt 0.00 1.98 35.60"}}, "notes_on_the_results": {"doubts": ["With the film polarised downwards, it didn't keep its starting state throughout. Its polarisation reversed.", "With the film polarised downwards, in PBEsol and LDA a band edge at a face is within 0.3 eV of the Fermi level or past it, which may pin those methods there."]}, "run_times": ["r²SCAN+rVV10 relaxation of the film's bulk crystal in VASP (5 atoms): 494 s on 32 vCPUs (AMD EPYC).", "r²SCAN+rVV10, PBEsol, LDA, RPBE, TASK band edges of the film's bulk crystal in VASP (5 atoms): 51 s on 32 vCPUs (AMD EPYC).", "HSE06 band edges of the film's bulk crystal in VASP (5 atoms): 881 s on 32 vCPUs (AMD EPYC).", "r²SCAN+rVV10 Berry phases and PBEsol optical permittivity of the film's bulk crystal in VASP (5 atoms): 1,003 s on 32 vCPUs (AMD EPYC).", "r²SCAN+rVV10 relaxation of an electrode's bulk crystal in VASP (4 atoms): 309 s on 16 vCPUs (AMD EPYC).", "search for an interface's structure with the learned potential PET-MAD, 4 runs (27 to 28 atoms): 26 to 29 s each on 8 vCPUs (AMD EPYC).", "first relaxation of a capacitor with the learned potential PET-MAD, 4 runs (32 to 50 atoms): 11 to 20 s each on 8 vCPUs (AMD EPYC).", "r²SCAN+rVV10 relaxation of a capacitor in VASP, with steps from PET-MAD, 4 runs (32 to 50 atoms): 360 to 3,001 s each on 32 vCPUs (AMD EPYC, Intel Xeon).", "r²SCAN+rVV10 single point of a capacitor in VASP, with Bader charges by critic2, 2 runs (50 atoms): 547 to 583 s each on 32 vCPUs (AMD EPYC).", "PBEsol, LDA, RPBE single points of a capacitor in VASP, 2 runs (50 atoms): 454 to 553 s each on 32 vCPUs (AMD EPYC).", "PBEsol single point of a capacitor in VASP, 2 runs (50 atoms): 303 to 360 s each on 32 vCPUs (AMD EPYC, Intel Xeon).", "r²SCAN+rVV10 single point of a capacitor with spin in VASP, 2 runs (50 atoms): 1,158 to 1,522 s each on 32 vCPUs (Intel Xeon).", "TASK single point of a capacitor in VASP, 2 runs (50 atoms): 384 to 412 s each on 32 vCPUs (AMD EPYC).", "r²SCAN+rVV10 band edges and Berry phase of a crystal that repeats the film's middle in VASP, 2 runs (5 atoms): 84 to 121 s each on 32 vCPUs (AMD EPYC)."]}